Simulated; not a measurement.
{"formula": "Zn2In2S5", "space_group": "R3m", "property": "Seebeck coefficient against doping and temperature", "of": {"carriers": "electrons"}, "method": {"name": "Boltzmann equation at a constant relaxation time, on HSE06's bands with spin–orbit coupling, as our own script fitted them to its levels and r²SCAN's", "program": "The DFT code and BoltzTraP2 26.3.1", "known_error": "In our tests on 16 doped crystals with gaps under 1 eV in r²SCAN, it missed 66 measured coefficients by 20 μV/K in the median, and nine in ten by under 70. Our checks add no k-points between the lines that a note describes, so a value can occasionally be off by several times what they show, above all where many bands cross near an edge, as in a supercell."}, "notes": ["Each mass is that of one parabolic band with as many electrons and the same conductivity or Seebeck coefficient. Those are of the electrons alone, and count the undoped crystal's own among them.", "The values without an axis are for grains of all orientations side by side.", "While one sign of carrier conducts, the coefficient depends on how the relaxation time changes with energy, and not on its length. The second set of values has scattering in proportion to the density of states, which in doped crystals missed measurements by more, nearly always falling short, and sometimes had the wrong sign.", "The highest power factor is sought among the dopings of 10¹⁷ to 10²¹ per cm³ that give the coefficient the carriers' own sign, and leave the Fermi level within 0.5 eV of the gap.", "Doping only moves the Fermi level in the static crystal's bands, which is crude at 10²¹ per cm³. Phonon drag and polarons are left out, and whether the crystal can be so doped or so heated isn't calculated."], "caution": "Some of these results are doubtful; see the notes after them.", "structure": {"cell": {"a": 3.864, "c": 45.492}, "sites": [["Zn", "3a", 0, 0, 0], ["Zn", "3a", 0, 0, 0.1691], ["In", "3a", 0, 0, 0.407], ["In", "3a", 0, 0, 0.585], ["S", "3a", 0, 0, 0.0961], ["S", "3a", 0, 0, 0.2233], ["S", "3a", 0, 0, 0.3522], ["S", "3a", 0, 0, 0.4886], ["S", "3a", 0, 0, 0.951]], "relaxed_in": "r²SCAN+rVV10", "starting_structure": "a calculated one from the Materials Project"}, "values": {"net_doping_per_cm3": [1e+18, 1e+19, 1e+20, 1e+21], "seebeck_coefficient_microvolt_per_K": {"300 K": [-291, -120, -33, null], "600 K": [-384, -197, -64, null], "900 K": [-420, -250, -95, null]}, "seebeck_coefficient_with_scattering_by_density_of_states_microvolt_per_K": {"300 K": [-240, -77, 0, null], "600 K": [-325, -140, -12, null], "900 K": [-370, -184, -31, null]}, "seebeck_coefficient_by_axis_microvolt_per_K": {"a": {"300 K": [-292, -121, -38, null], "600 K": [-388, -202, -75, null], "900 K": [-420, -259, -110, null]}, "c": {"300 K": [-290, -118, -20, null], "600 K": [-378, -189, -37, null], "900 K": [-421, -231, -56, null]}}, "conductivity_over_relaxation_time_1e18_per_ohm_m_s": {"300 K": [0.13, 1.2, 8.0, null], "600 K": [0.11, 1.1, 7.6, null], "900 K": [0.1, 0.94, 6.9, null]}, "conductivity_over_relaxation_time_by_axis_1e18_per_ohm_m_s": {"a": {"300 K": [0.12, 1.1, 8.4, null], "600 K": [0.11, 1.1, 8.1, null], "900 K": [0.1, 0.95, 7.6, null]}, "c": {"300 K": [0.14, 1.3, 7.3, null], "600 K": [0.12, 1.1, 6.5, null], "900 K": [0.1, 0.91, 5.6, null]}}, "undoped_seebeck_coefficient_microvolt_per_K": {"600 K": -429, "900 K": -270}, "undoped_seebeck_coefficient_with_scattering_by_density_of_states_microvolt_per_K": {"600 K": -707, "900 K": -470}, "undoped_seebeck_coefficient_by_axis_microvolt_per_K": {"a": {"600 K": -289, "900 K": -173}, "c": {"600 K": -793, "900 K": -551}}, "undoped_conductivity_over_relaxation_time_1e18_per_ohm_m_s": {"600 K": 0.0011, "900 K": 0.029}, "undoped_conductivity_over_relaxation_time_by_axis_1e18_per_ohm_m_s": {"a": {"600 K": 0.0012, "900 K": 0.032}, "c": {"600 K": 0.00093, "900 K": 0.022}}, "undoped_carriers_of_each_sign_per_cm3": {"600 K": 7900000000000000.0, "900 K": 2.3e+17}, "fermi_level_above_the_conduction_band_bottom_eV": {"300 K": [-0.02, 0.07, 0.3, null], "600 K": [-0.1, 0.04, 0.28, null], "900 K": [-0.21, -0.02, 0.26, null]}, "conductivity_mass_in_electron_masses": {"300 K": [0.22, 0.24, 0.35, null], "600 K": [0.25, 0.26, 0.37, null], "900 K": [0.29, 0.3, 0.41, null]}, "seebeck_mass_in_electron_masses": {"300 K": [0.2, 0.21, 0.23, null], "600 K": [0.21, 0.22, 0.24, null], "900 K": [0.22, 0.23, 0.24, null]}, "highest_power_factor_over_relaxation_time_1e10_W_per_m_K2_s": {"300 K": 1.7, "600 K": 4.5, "900 K": 7.4}, "doping_at_that_power_factor_per_cm3": {"300 K": 8e+18, "600 K": 2e+19, "900 K": 4e+19}, "seebeck_coefficient_at_that_power_factor_microvolt_per_K": {"300 K": -137, "600 K": -144, "900 K": -154}, "gap_of_these_bands_eV": 0.85}, "ground_state": {"method": "r²SCAN+rVV10", "program": "dft", "energy_above_hull_meV_per_atom": 86, "magnetic_order": "none"}, "notes_on_the_results": {"notes": ["The bands are r²SCAN's, corrected by a fit to HSE06's own levels at 46 k-points. Near the edges the fit misses a point that is left out of it by about 1 meV, on average.", "The bands have a gap of 0.85 eV, against a gap of 0.37 eV in r²SCAN with spin–orbit coupling.", "The sums count the calculated bands' states within 1.2 eV of the band edges, with BoltzTraP2's limit on the Fermi function's argument (fd._FD_XMAX) set to 60. For the second set, our script finds the mean squared velocity at each energy in bins of 0.005 meV, on up to eight randomly shifted k-meshes.", "BoltzTraP2 interpolated the bands from 268 k-points that symmetry leaves distinct, and misses further points near the edges by about 1 meV. The crystal's lattice planes lie up to 15.2 Å apart, so each k-point near a band edge was put on a line of 16 across the zone, at right angles to those planes. As a check, the sums were repeated with lines of half as many, and with a Fourier series that is smoother from one line to the next, each time with other random shifts. That changes the given tables of Seebeck coefficients and conductivities by 1% or less, with a coefficient's size taken as at least 86 μV/K and at most 500.", "The undoped crystal's own electrons and holes change the coefficient by 10 μV/K or more up to 10¹⁸ per cm³ at 900 K, and the second set's often at heavier doping and lower temperature too. Those values hang on the gap, and on giving electrons and holes the same relaxation time.", "The undoped values hang on the gap, and the coefficient above all on the assumption that electrons and holes have the same relaxation time. At 600 K they hold only for a perfect crystal, since a real one's defects can outnumber so few carriers. At 300 K so few carriers cross the gap that they aren't given.", "A null Seebeck coefficient at one doping is where the Fermi level would lie over 0.5 eV beyond the gap, which wasn't calculated.", "The remaining notes are on the crystal's structure and ground state.", "In r²SCAN+rVV10, a gap as narrow as this crystal's is often half the real one, or less."]}, "run_times": {"this_property": ["r²SCAN single point, 2 runs (9 atoms): 4 s (64 k-points) and 8 s (200 k-points) on 4 vCPUs (AMD EPYC).", "r²SCAN single point with band energies, 2 runs (9 atoms, 128 k-points): 7 s (bands at 13 k-points) and 14 s (bands at 88 k-points) on 4 vCPUs (AMD EPYC).", "r²SCAN+SOC single point with band energies, 5 runs (9 atoms, 121 k-points): from 8 s (bands at 3 k-points) to 17 s (bands at 35 k-points) on 16 vCPUs (AMD EPYC), summing to 64 s.", "Gaussian-process model of a hybrid's correction to the bands, 3 runs: 1 to 2 s each on 4 vCPUs (AMD EPYC), summing to 4 s.", "HSE06+SOC single point with band energies, 2 runs (9 atoms, 25 k-points, light settings): 3.0 min (bands at 23 k-points) and 3.0 min (bands at 18 k-points) on 16 vCPUs (AMD EPYC).", "r²SCAN+SOC single point with band energies, 2 runs (9 atoms, 121 k-points): 48 s (bands at 96 k-points) and 59 s (bands at 97 k-points) on 16 vCPUs (Intel Xeon).", "BoltzTraP2, band interpolation and Boltzmann transport, 3 runs (9 atoms, 10 bands): from 17 s (140 irreducible k-points) to 30 s (268 irreducible k-points) on 4 vCPUs (AMD EPYC), summing to 70 s.", "Together these used 2.5 vCPU-hours."]}}